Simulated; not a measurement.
{"guest": "P", "face": "Rh(111)", "about": "P on the face and between the atoms under it. That bears on whether it gathers at the face of a growing film of Rh, or is buried in it. The face was cut from the crystal with a = 3.81 Å. In r²SCAN+rVV10 a thinner clean slab has a lower magnetic state, which isn't used.", "coverage": "1 P atom in the cell, or 1.8 on each nm²", "method": "Plane-wave PAW DFT in VASP 6.6.1, with its usual datasets at 450 eV. rev-vdW-DF2 made the structures, from the proposals of the learned potential PET-MAD. RPBE, BEEF-vdW and r²SCAN+rVV10 are single points on those, with all lengths scaled to each one's own lattice. The face is an ideal one, in a small cell with no other defect, and energies are electronic unless they say otherwise. The slab is Rh54, 10.9 Å thick with its lowest 18 atoms held, in a cell of 0.56 nm² by 24.5 Å. Its k-mesh is 3×3 for structures and 4×4 shifted for energies, which are extrapolated from a Gaussian smearing of 0.2 eV, and have a dipole correction. The slab's runs have no spin, and each state was tested for a magnet from one start in rev-vdW-DF2. Against rev-vdW-DF2's, lengths are +1.2% in RPBE, +1.2% in BEEF-vdW, -0.3% in r²SCAN+rVV10. A depth is measured from the surface that a ball of radius 4 Å traces as it rolls over the film's nuclei. An atom is on the face where that is negative, shallow down to 2.15 Å, and deep from there to 4.3 Å.", "search": "PET-MAD relaxed 43 starts of the atom, on the face and under it, and found 5 minima that leave the other atoms on their sites. DFT relaxed the lowest few of each zone, and also started in up to three shallow holes where PET-MAD has no minimum. A zone's state is the lowest that ended there. Any structure in which whole planes of the film had slid was set aside, even if lower, since these values are for the unfaulted film. PET-MAD then tried 26 bands between near minima, and 48 pushes of the atom. A top is the highest saddle that DFT converged on the lowest route that was found between two states, and was followed down on both sides. A route may begin at any site on the face whose depth is less than −0.8 Å, since moves along the face are taken to be easier. A lower state or route may exist, and a hop this near the face needn't have the bulk's barrier.", "known_errors": ["Our check against measurements, mostly quoted ones, had only lone atoms in pure metals, with no halogen and only two on a lattice site. It added the interstitials' zero-point energies. For the deepest H's energy against the enthalpy of solution in the bulk, in 14 cases (H), rev-vdW-DF2 was off by a mean 0.11 eV (24% of their mean size), and by 21% in the changes between them, which met our mark. The first figure is 42% in RPBE, 52% in BEEF-vdW and 23% in r²SCAN+rVV10. For the face's state against the deepest, beside the enthalpy of segregation, in 15 cases (C, S, Si and H), rev-vdW-DF2 was off by a mean 0.29 eV (23% of their mean size), and by 56% in the changes between them, which missed our mark. The first figure is 25% in RPBE, 25% in BEEF-vdW and 30% in r²SCAN+rVV10. Those on a lattice site were off by 0.70 eV (50%) and 0.75 eV (79%), against measurements that we had marked beforehand as weak.", "For the barriers against measured ones, most of which are of diffusion in the bulk and were set beside the inner hop's, in 15 cases (C, H, N and O), rev-vdW-DF2 was off by a mean 0.24 eV (18% of their mean size), and by 34% in the changes between them, which missed our mark. The first figure is 17% in RPBE, 19% in BEEF-vdW and 19% in r²SCAN+rVV10.", "In random samples, the differences between a case's states and tops moved by a mean 0.01 eV (1% of their mean size) and at most 0.10 eV, in 174 cases, with two more k-points each way in rev-vdW-DF2. Lone atoms' formation energies then moved by a mean 0.01 eV (1% of their mean size) and at most 0.14 eV, in 171 cases. The Bader charges' grid wasn't tested.", "Our DFT code, a second code with its own datasets, differed on the energies between states and tops by a mean 0.02 eV (1% of their mean size) and at most 0.14 eV, in 122 cases, and in r²SCAN+rVV10 by a mean 0.02 eV (1% of their mean size) and at most 0.15 eV, in 122 cases. It didn't repeat the formation energies.", "On lattice sites, a larger slab moved those differences in rev-vdW-DF2 by a mean 0.11 eV (13% of their mean size) and at most 0.53 eV, in 18 cases, and the formation energies by a mean 0.09 eV (5% of their mean size) and at most 0.59 eV, in 20 cases.", "Between the atoms, a larger slab moved those differences in rev-vdW-DF2 by a mean 0.08 eV (4% of their mean size) and at most 0.37 eV, in 9 cases, and the formation energies by a mean 0.05 eV (4% of their mean size) and at most 0.20 eV, in 9 cases.", "With three times the starts, on the same potential, 1 of 119 states and 1 of 15 tops were new or over 0.05 eV lower."], "states": {"on the face": {"formation_energy_eV": {"from": "PH3 less 3/2 H2, in the gas", "rev-vdW-DF2": -2.3, "RPBE": -1.82, "BEEF-vdW": -2.05, "r²SCAN+rVV10": -2.34, "range": "0.52 eV, 24% of their mean size", "signs": "agree"}, "in_rev-vdW-DF2": {"depth_Å": -1.88, "height_over_the_clean_face's_outermost_atoms_Å": 1.62, "nearest_neighbours_Å": {"Rh": [2.25, 2.25, 2.25]}, "bader_charge_e": 0.2, "largest_move_of_a_film_atom_Å": 0.11, "strain_energy_of_the_film_without_its_guests_on_the_structures_mesh_eV": 0.16, "wavenumbers_cm-1": "233 234 355", "it_and_its_neighbours_Å": "P 0.00 0.00 1.62; Rh 1.41 -0.82 0.07; Rh 0.00 1.63 0.07; Rh -1.42 -0.82 0.07"}}, "shallow": "No minimum was found that leaves the other atoms on their sites. DFT's starts there ended 4 with one of the film's atoms moved by over 1.5 Å. The lowest structure at that depth, with one of the film's atoms moved by over 1.5 Å, lies +1.08 eV from the state on the face, in rev-vdW-DF2 on the structures' mesh.", "deep": {"formation_energy_eV": {"from": "PH3 less 3/2 H2, in the gas", "rev-vdW-DF2": 0.75, "RPBE": 0.78, "BEEF-vdW": 0.47, "r²SCAN+rVV10": 0.73, "range": "0.31 eV, 45% of their mean size", "signs": "agree"}, "energy_over_that_on_the_face_eV": {"rev-vdW-DF2": 3.05, "RPBE": 2.6, "BEEF-vdW": 2.52, "r²SCAN+rVV10": 3.06, "range": "0.54 eV, 19% of their mean size", "signs": "agree"}, "in_rev-vdW-DF2": {"depth_Å": 3.23, "height_over_the_clean_face's_outermost_atoms_Å": -3.13, "nearest_neighbours_Å": {"Rh": [2.16, 2.16, 2.16, 2.16, 2.16, 2.16]}, "bader_charge_e": 0.58, "largest_move_of_a_film_atom_Å": 0.37, "strain_energy_of_the_film_without_its_guests_on_the_structures_mesh_eV": 2.54, "wavenumbers_cm-1": "449 451 491", "it_and_its_neighbours_Å": "P 0.00 0.00 -3.13; Rh 1.49 -0.86 -4.44; Rh -1.49 -0.86 -4.44; Rh 0.00 1.72 -4.44; Rh 0.00 -1.73 -1.82; Rh 1.49 0.86 -1.83; Rh -1.50 0.86 -1.83"}}}, "barriers": {"rates": "By transition-state theory for one atom, at kT/h over the highest in free energy of the top and the two states, with no tunnelling or count of equivalent paths. Only that atom vibrates, harmonically and as in rev-vdW-DF2, with modes under 50 cm⁻¹ raised to that. At a top it has the two modes across its own motion.", "°C": [200, 300, 400], "from the face to the deep state": {"route": "PET-MAD's route has 4 saddles, of which DFT tried the highest 3.", "inward": {"barrier_eV": {"rev-vdW-DF2": 3.85, "RPBE": 3.31, "BEEF-vdW": 3.27, "r²SCAN+rVV10": 3.85, "range": "0.58 eV, 16% of their mean size"}, "rev-vdW-DF2_zero_point_change_to_the_top_eV": 0.0, "rev-vdW-DF2_prefactor_at_300_°C_per_s": "3.6e+12", "log10_rate_constant_per_s": {"rev-vdW-DF2": [-28.4, -21.3, -16.2], "RPBE": [-22.7, -16.5, -12.2], "BEEF-vdW": [-22.3, -16.2, -11.9], "r²SCAN+rVV10": [-28.4, -21.3, -16.2], "range": [6.1, 5.1, 4.3]}}, "outward": {"barrier_eV": {"rev-vdW-DF2": 0.8, "RPBE": 0.71, "BEEF-vdW": 0.75, "r²SCAN+rVV10": 0.79, "range": "0.09 eV, 12% of their mean size"}, "rev-vdW-DF2_zero_point_change_to_the_top_eV": -0.04, "rev-vdW-DF2_prefactor_at_300_°C_per_s": "1.0e+13", "log10_rate_constant_per_s": {"rev-vdW-DF2": [4.8, 6.3, 7.3], "RPBE": [5.8, 7.1, 8.0], "BEEF-vdW": [5.4, 6.8, 7.7], "r²SCAN+rVV10": [5.0, 6.4, 7.4], "range": [1.0, 0.8, 0.7]}}, "top_in_rev-vdW-DF2": {"depth_Å": 1.19, "height_over_the_clean_face's_outermost_atoms_Å": -1.01, "nearest_neighbours_Å": {"Rh": [2.19, 2.2, 2.23, 2.25, 2.29, 2.39]}, "bader_charge_e": 0.4, "largest_move_of_a_film_atom_Å": 1.93, "strain_energy_of_the_film_without_its_guests_on_the_structures_mesh_eV": 4.92, "wavenumbers_cm-1": "323 464", "it_and_its_neighbours_Å": "P 0.00 0.00 -1.01; Rh -1.83 -1.11 -0.55; Rh 1.77 -0.41 -2.25; Rh 0.46 -1.18 0.82; Rh -1.15 1.40 0.32; Rh 0.26 1.97 -2.16; Rh 1.67 1.26 0.14"}, "minima_on_its_two_sides_in_rev-vdW-DF2": {"outer": {"is": "with one of the film's atoms moved by over 1.5 Å", "depth_Å": 0.5, "eV_against_the_top_on_the_structures_mesh": -2.73}, "inner": {"is": "with one of the film's atoms moved by over 1.5 Å", "depth_Å": 1.76, "eV_against_the_top_on_the_structures_mesh": -0.7}}}}, "run_times": ["rev-vdW-DF2 single points on a crystal at several volumes in VASP (1 atoms): 361 s on 16 vCPUs (AMD EPYC).", "RPBE single points on a crystal at several volumes in VASP (1 atoms): 28 s on 16 vCPUs (Intel Xeon).", "BEEF-vdW single points on a crystal at several volumes in VASP (1 atoms): 242 s on 16 vCPUs (Intel Xeon).", "r²SCAN+rVV10 single points on a crystal at several volumes in VASP (1 atoms): 82 s on 16 vCPUs (AMD EPYC).", "a search with the learned potential PET-MAD, 5 runs (54 to 55 atoms): 14 to 2,650 s each on 16 vCPUs (AMD EPYC, Intel Xeon).", "rev-vdW-DF2 relaxation of a slab in VASP, with the learned potential PET-MAD choosing the steps, 11 runs (54 to 55 atoms): 1,055 to 3,290 s each on 16 vCPUs (AMD EPYC, Intel Xeon).", "rev-vdW-DF2 single point on a slab in VASP, with Bader's charges by critic2, 6 runs (54 to 55 atoms): 826 to 1,159 s each on 16 vCPUs (AMD EPYC, Intel Xeon).", "RPBE, BEEF-vdW and r²SCAN+rVV10 single points on a slab in VASP, 4 runs (54 to 55 atoms): 2,144 to 4,676 s each on 16 vCPUs (AMD EPYC).", "rev-vdW-DF2 test for spin in VASP (54 atoms): 7,492 s on 16 vCPUs (AMD EPYC).", "rev-vdW-DF2 test for spin, force constants of a guest, and single point without it in VASP, 3 runs (55 atoms): 3,421 to 9,986 s each on 16 vCPUs (AMD EPYC, Intel Xeon).", "rev-vdW-DF2 search for a saddle in VASP, with the learned potential PET-MAD choosing the steps, 3 runs (55 atoms): 1,608 to 4,145 s each on 16 vCPUs (AMD EPYC, Intel Xeon).", "rev-vdW-DF2 relaxations from a saddle's two sides in VASP, with the learned potential PET-MAD choosing the steps (55 atoms): 7,088 s on 16 vCPUs (AMD EPYC).", "rev-vdW-DF2 band between two minima in VASP, with the learned potential PET-MAD choosing the steps (55 atoms): 24,857 s on 32 vCPUs (AMD EPYC).", "rev-vdW-DF2 relaxation of a molecule, and its single points in four functionals, in VASP, 2 runs (2 to 4 atoms): 132 to 197 s each on 16 vCPUs (AMD EPYC)."]}